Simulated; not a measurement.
{"formula": "MnGa2Br8", "space_group": "C2/m", "property": "magnetic ground state among collinear orders", "method": {"name": "r²SCAN+U+rVV10 (U = 1.7 eV on Mn)", "program": "dft", "known_error": "On oxides and halides with a U in our tests, it told rightly whether a magnet has a net moment or is an antiferromagnet in 158 of 184, missed measured ordered moments by 0.3 μB on average, and gave an order to 10 of 11 that really have none. Its competing phases and elements may have used any of our builds. Put on one zero, their energies agreed within 0.13 meV per atom in nine of ten, but about one magnetic run in fifty ended in another state."}, "notes": ["The moments are spins alone, and a site's is that within a sphere whose radius is about 0.4 of its atom's shortest bond.", "In our tests on five chlorides and bromides, the gap in r²SCAN with a U was up to 1.5 eV too narrow."], "caution": "Some of these results are doubtful; see the notes after them.", "structure": {"cell": {"a": 13.345, "b": 8.035, "c": 6.313, "beta": 92.99}, "sites": [["Mn", "2a", 0, 0, 0], ["Ga", "4i", 0.1782, 0, 0.6226], ["Br", "4i", 0.1747, 0, 0.2501], ["Br", "4i", 0.3428, 0, 0.7418], ["Br", "8j", 0.086, 0.2267, 0.7558]], "relaxed_in": "r²SCAN+U+rVV10 (U = 1.7 eV on Mn)", "starting_structure": "a calculated one from the Open Quantum Materials Database"}, "values": {"magnetic_order": "antiferromagnetic", "kind_of_order_is_decided_in_this_method": true, "net_moment_μB_per_formula_unit": 0.0, "site_moments_μB": {"Mn": [4.56, -4.56]}, "list_of_orders": [{"order": "the ground state's order (spins opposed in all of the Mn–Mn pairs at 6.31 Å and all at 7.79 Å)", "energy_meV_per_magnetic_atom": -0.7}, {"order": "spins opposed in all of the Mn–Mn pairs at 6.31 Å and half at 7.79 Å", "energy_meV_per_magnetic_atom": -0.5}, {"order": "spins opposed in none of the Mn–Mn pairs at 6.31 Å and all at 7.79 Å", "energy_meV_per_magnetic_atom": -0.3}, {"order": "spins opposed in all of the Mn–Mn pairs at 6.31 Å and none at 7.79 Å", "energy_meV_per_magnetic_atom": -0.3}, {"order": "parallel spins", "energy_meV_per_magnetic_atom": 0}]}, "ground_state": {"method": "r²SCAN+U+rVV10", "program": "dft", "energy_above_hull_meV_per_atom": 0}, "notes_on_the_results": {"notes": ["By their coarse meshes of k-points, the list's energies can be several meV off.", "The lowest orders that were compared lie within 1 meV per magnetic atom of each other, so in this method the crystal would order only below about 10 K, if at all, unless other pairs of spins couple more strongly.", "The crystal's relaxation moved far from the starting structure.", "Spins are opposed in all of the Mn–Mn pairs at 6.31 Å and in all at 7.79 Å. With its spins parallel, the net moment is 5.00 μB per formula unit, which counts the spin outside the spheres too.", "This is the lowest state found from ten collinear starts. The list's distances and energies, per Mn, are from rougher runs with fewer k-points, on the structure relaxed from parallel spins. With the full k-points, and relaxed only where that promised a gain, this state lies 0.7 meV per Mn below parallel spins. Relaxing this order promised next to no gain, so its structure is the one to which the parallel start relaxed. The list leaves out further states, from −0.2 up."]}}